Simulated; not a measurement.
{"formula": "Sc3PdGa", "space_group": "Cmcm", "property": "plasma frequency and Fermi velocity", "method": {"name": "r²SCAN", "program": "The DFT code and BoltzTraP2 26.3.1", "known_error": "In our tests on 28 metals, its plasma frequencies missed the measured ones by 13% in the median and were mostly too high, most of all in the magnets Fe and FeSn, at 1.7 and 2.6 times the measured."}, "notes": ["BoltzTraP2 interpolated the bands from 1684 irreducible k-points. The sums over the Fermi surface are at 300 K, without spin–orbit coupling. The plasma frequency is Drude's, unscreened. All electrons are taken to have one mean free path λ, which isn't calculated. Correlations that make electrons heavier are left out.", "These are the figures of the magnetic order that is given, and can change much with that order.", "The remaining notes are on the crystal's structure and ground state.", "r²SCAN can give a metal moments that are too large, or that the real one lacks, and can choose the wrong order."], "values": {"plasma_frequency_eV": 3.13, "rms_fermi_velocity_1e5_m_per_s": 3.64, "resistivity_times_mean_free_path_1e-16_ohm_m2": 20.2, "lowest_plasma_frequency_eV": 1.11, "highest_plasma_frequency_eV": 3.79, "resistivity_times_mean_free_path_along_best_axis_1e-16_ohm_m2": 14.1, "resistivity_times_mean_free_path_along_worst_axis_1e-16_ohm_m2": 101}, "structure": {"cell": {"a": 4.729, "b": 17.65, "c": 4.714}, "sites": [["Sc", "4c", 0, 0.0621, 0.25], ["Sc", "4c", 0, 0.2497, 0.25], ["Sc", "4c", 0, 0.4364, 0.25], ["Pd", "4c", 0, 0.6565, 0.25], ["Ga", "4c", 0, 0.8459, 0.25]], "relaxed_in": "r²SCAN", "starting_structure": "a calculated one from the Alexandria database"}, "ground_state": {"method": "r²SCAN", "program": "dft", "energy_above_hull_meV_per_atom": 86, "magnetic_order": "antiferromagnetic"}, "notes_on_the_results": {"notes": ["The plasma frequency is 3.79 eV along c, 3.71 along a and 1.11 along b, with a root mean square of 3.13. On their own k-mesh, these sums have 0.55 states per eV and atom at the Fermi level.", "The resistivity times λ is 14.1 × 10⁻¹⁶ Ω m² along c, 14.7 along a and 101 along b, with a harmonic mean of 20.2."]}, "run_times": {"this_property": ["r²SCAN single point with band energies, 13 runs (20 atoms, 224 k-points, spin-polarised): from 48 s (bands at 108 k-points) to 4.7 min (bands at 320 k-points) on 16 vCPUs, summing to 31 min.", "BoltzTraP2, band interpolation and Boltzmann transport, 5 runs (20 atoms): from 5 s (30 bands, 48 irreducible k-points) to 27 s (32 bands, 1,684 irreducible k-points) on 4 vCPUs (AMD EPYC), summing to 56 s.", "Together these used 8.4 vCPU-hours."]}}